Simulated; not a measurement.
{"formula": "Hf2Zr4C3P3", "space_group": "C2/c", "property": "relaxed structure and formation energy", "method": {"name": "r²SCAN", "program": "dft", "known_error": "On compounds other than oxides and halides in our tests, it missed measured formation enthalpies by 0.06 eV per atom and volumes by 1.6% on average. Its competing phases and elements may have used any of our builds. Put on one zero, their energies agreed within 0.13 meV per atom in nine of ten, but about one magnetic run in fifty ended in another state."}, "notes": ["A learned potential took the relaxation's first steps, and DFT finished it. No distortion of lower symmetry was looked for, except any that an order of spins or orbitals brings, so the crystal may be unstable against one.", "The values with spin–orbit coupling rest on a further run, with no atom moved. All the others leave it out.", "The hull is built from a list of measured and predicted phases of these elements, in the same method. Most of those were relaxed by a learned potential and then loosely by DFT, which in a few left the potential's cell as it was.", "In our tests the cohesive energies of 22 transition metals missed by 0.4 eV per atom on average, and a compound carries its elements' errors in proportion.", "The states at the Fermi level are averaged over about 0.1 eV.", "A label such as Zr1 counts that element's sites, in the structure's order.", "Our list of phases has no other structure of this formula, so none was compared."], "structure": {"cell": {"a": 10.352, "b": 5.978, "c": 12.592, "beta": 105.9}, "sites": [["Hf", "8f", 0.049, 0.0835, 0.8963], ["Zr", "8f", 0.1184, 0.417, 0.1052], ["Zr", "8f", 0.2147, 0.4163, 0.3948], ["C", "4c", 0.25, 0.25, 0], ["C", "8f", 0.0819, 0.2457, 0.5], ["P", "4e", 0, 0.587, 0.25], ["P", "8f", 0.1647, 0.0813, 0.2498]], "relaxed_in": "r²SCAN", "before_relaxation": {"source": "a calculated one from the Open Quantum Materials Database", "space_group": "C2/c", "cell": {"a": 10.338, "b": 5.969, "c": 12.664, "beta": 105.79}, "sites": [["Hf", "8f", 0.0492, 0.0836, 0.8968], ["Zr", "8f", 0.1184, 0.417, 0.105], ["Zr", "8f", 0.2148, 0.4162, 0.3949], ["C", "4c", 0.25, 0.25, 0], ["C", "8f", 0.0817, 0.2452, 0.5], ["P", "4e", 0, 0.5873, 0.25], ["P", "8f", 0.1644, 0.0809, 0.2498]]}}, "values": {"formation_energy_eV_per_atom": -1.239, "energy_above_hull_meV_per_atom": 68, "cohesive_energy_eV_per_atom": 6.95, "band_gap_eV": 0.0, "states_at_fermi_level_per_eV_per_atom": 0.41, "unenhanced_sommerfeld_coefficient_mJ_per_K2_per_mol_of_atoms": 0.96, "density_g_per_cm3": 7.54, "volume_Å3_per_atom": 15.61, "magnetic_order": "none", "formation_energy_with_spin_orbit_eV_per_atom": -1.239, "band_gap_with_spin_orbit_eV": 0.0, "states_at_fermi_level_with_spin_orbit_per_eV_per_atom": 0.41, "dimensions_of_bonding": 3, "is_polar": false, "nearest_neighbours_Å": {"Hf–C": 2.33, "Zr–C": 2.37, "Hf–P": 2.65}, "neighbours": {"Hf": "3 C (2 at 2.33 and 1 at 2.35 Å), 3 P at 2.65 Å, 2 Hf at 3.21 and 3.54 Å and 8 Zr (2 at 3.22, 5 at 3.45 and 1 at 3.46 Å) [HfC₃P₃ octahedron, angles 80 to 94°]", "Zr1 and Zr2": "3 C at 2.37 to 2.38 Å, 3 P at 2.66 Å, 4 Hf at 3.22 to 3.46 Å and 6 Zr at 3.23 to 3.51 Å [ZrC₃P₃ octahedron, angles 81 to 94°]", "C1": "2 Hf at 2.35 Å and 4 Zr at 2.37 Å", "C2": "2 Hf at 2.33 Å and 4 Zr (2 at 2.37 and 2 at 2.38 Å)", "P1 and P2": "2 Hf at 2.65 Å and 4 Zr at 2.66 Å"}, "lowest_mixture_of_other_formulas": [{"formula": "ZrP", "space_group": "P6_3/mmc", "share_of_atoms": 0.5, "formation_energy_eV_per_atom": -1.557, "structure_is_from": "the Materials Project"}, {"formula": "HfC", "space_group": "Fm-3m", "share_of_atoms": 0.333, "formation_energy_eV_per_atom": -1.086, "structure_is_from": "the Materials Project"}, {"formula": "ZrC", "space_group": "Fm-3m", "share_of_atoms": 0.167, "formation_energy_eV_per_atom": -1.003, "structure_is_from": "the Materials Project"}], "energy_above_that_mixture_meV_per_atom": 68}, "notes_on_the_results": {"notes": ["Through its 3 C and 3 P, Hf shares a face with 1 Hf, edges with 1 Hf and 8 Zr, and corners with 1 Hf (Hf–C–Hf 180°) and 8 Zr. Through its 3 C and 3 P, each Zr shares a face with 1 Zr, edges with 4 Hf and 5 Zr, and corners with 4 Hf and 5 Zr (Zr–C/P–Zr 135 to 180°).", "The formation energy is relative to hcp Hf, ω-Zr (lower in r²SCAN than its usual form), graphite and black P (measured enthalpies usually start from red P or else from white P, which lies higher).", "No lower state came from starting with parallel or opposed spins."]}, "run_times": {"relaxation_and_ground_state": ["The learned potential PET-MAD, first guess at the structure, which DFT may not use (24 atoms): 18 s on 4 vCPUs (AMD EPYC).", "r²SCAN single point, 13 runs: from 14 s (24 atoms, 100 k-points, light settings) to 66 s (48 atoms, 48 k-points, spin-polarised, light settings) on 16 vCPUs (Intel Xeon), summing to 7.4 min.", "r²SCAN relaxation (24 atoms, 120 k-points, 5 steps): 27 s on 16 vCPUs (Intel Xeon).", "r²SCAN single point with band energies (24 atoms, 144 k-points, bands at 202 k-points): 86 s on 16 vCPUs (Intel Xeon).", "r²SCAN single point with density of states (24 atoms, 50 k-points, 400-point k-mesh for the density of states): 36 s on 16 vCPUs (Intel Xeon).", "r²SCAN+SOC single point with density of states (24 atoms, 50 k-points, 400-point k-mesh for the density of states): 2.1 min on 16 vCPUs (Intel Xeon).", "Together these used 3.2 vCPU-hours."]}}